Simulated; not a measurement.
{"formula": "Mg2Co2AgZn5", "space_group": "P4/mbm", "property": "vacancy", "of": {"defect": "Mg vacancy", "charge": 0}, "method": {"name": "r²SCAN supercell, relaxed in a fixed cell", "program": "dft", "known_error": "In 25 pure metals the vacancy's energy was 0.3 eV from the measured one on average and up to 1.1 eV off; no alloy or metallic compound was checked, and of magnetic compounds only two oxides, whose O vacancies were 0.3 and 0.9 eV too high."}, "notes": ["It is in an antiferromagnetic supercell of 120 atoms that repeats every 12.0 Å.", "In the compound the chemical potential of Mg is at most its element's, and wherever it is lower, the vacancy costs less by as much.", "The remaining notes are on the crystal's structure and ground state.", "r²SCAN puts the magnetic metals Cr, Fe and Co too low in energy beside many of their compounds, so one that has been made can seem unstable, most of all where that element is among its competing phases.", "r²SCAN can give a metal moments that are too large, or that the real one lacks, and can choose the wrong order."], "caution": "The crystal's structure or ground state is in some doubt; see the notes after the results.", "structure": {"cell": {"a": 8.658, "c": 3.988}, "sites": [["Mg", "4g", 0.1831, 0.6831, 0], ["Co", "4g", 0.3939, 0.8939, 0], ["Ag", "2a", 0, 0, 0], ["Zn", "2c", 0, 0.5, 0.5], ["Zn", "8j", 0.0705, 0.2116, 0.5]], "relaxed_in": "r²SCAN", "starting_structure": "a calculated one from the Alexandria database"}, "values": {"formation_energy_with_its_atom_put_in_its_element_eV": 1.52, "the_same_with_no_atom_moved_eV": 1.71, "element_as": "hcp Mg (space group P6_3/mmc)", "change_of_net_moment_muB": 1.4}, "ground_state": {"method": "r²SCAN", "program": "dft", "energy_above_hull_meV_per_atom": 140, "magnetic_order": "antiferromagnetic"}, "notes_on_the_results": {"notes": ["A magnetic order or a slight distortion makes its Mg atoms unlike, and this is the cheapest that was calculated.", "Relaxing moves the nearest atoms: 3 Co by 0.22 Å inwards; 6 Zn by 0.02 Å inwards on average.", "A learned potential (PET-OMat) gave DFT its first guesses, and found no other low minimum by pushing the atoms around this vacancy. Also relaxed: another Mg, 0.08 eV higher (its largest move is Co's 0.21 Å).", "The remaining notes are on the crystal's structure and ground state.", "In its magnetic order, a distortion strains the crystal by up to 0.2%, which is averaged out in the structure that is given."]}, "run_times": {"this_property": ["Choice of a supercell: 2 s on 16 vCPUs (AMD EPYC).", "The learned potential PET-OMat, relaxations of a supercell with a vacancy (119 atoms, 2 defect positions): 53 s on 16 vCPUs (Intel Xeon).", "r²SCAN relaxation in a fixed cell, 3 runs (3×3×3 k-mesh, spin-polarised): from 6.2 min (120 atoms, 5 steps) to 25 min (119 atoms, 5 steps) on 16 vCPUs, summing to 38 min.", "r²SCAN single point, 6 runs (spin-polarised): from 33 s (40 atoms, 81 k-points) to 56 min (119 atoms, 96 k-points) on 16 vCPUs, summing to 1.7 h.", "Together these used 37 vCPU-hours.", "Its runs, timed or not, include those on the perfect crystal, but not any shared ones behind its element's energy."]}}